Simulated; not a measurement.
{"material": "amorphous Ge₄₉Sn₁₃Se₃₈", "family": "infrared chalcogenide glasses", "design": {"base": "Ge", "second": "Se", "second_percent": 38, "third": "Sn", "third_percent": 13, "fourth": null, "fourth_percent": 0}, "nominal_atomic_percent": {"Ge": 49.0, "Se": 38.0, "Sn": 13.0}, "method": "One cell of this glass, which learned potentials quenched from the melt and DFT then relaxed. One cell's values scatter about the glass's. The melts were cooled under a load, which was chosen to bring six trial glasses near their measured densities. So fast a quench leaves more disorder than a real glass has, and the composition may really crystallise or unmix. VASP then calculated the cells in r²SCAN+rVV10 at one k-point, without spin. A cell counts as relaxed if no force is over 0.15 eV/Å. A learned potential proposes how the ions follow a strain or a field, and directions in which it slides are pinned. That can leave one cell's modulus a fifth too high. The moduli are Voigt's averages, an upper bound. Neighbours are counted within 0.4 Å of the sum of their covalent radii but not across four-membered rings, and their means are over the atoms. The mean bond length averages each kind of bond's median. The formation energy is from the elements' crystals and molecules, whose runs had their own cutoff and k-meshes, with no correction. The electrons' responses are plain r²SCAN's. The spectrum is of independent electrons on a finer mesh, with the empty bands raised by HSE06's shift. Tauc's line is fitted where α is 100,000 to 400,000 per cm. The index is at 1550 nm, from that spectrum alone. The index leaves out the defects' absorption, below the Tauc gap or under 0.25 eV in r²SCAN. A nearly gapless cell's index can be a fifth from the others'.", "check_against_measurements": {"summary": "Against measurements on chalcogenide films and glasses, this method's mean error, and its root-mean-square error in a change, were: density 3% low and 4% (32 cases, and 1 with no value); Young's modulus 14% low and 20% (32 cases); index 7% high and 11% (18 cases); dielectric constant κ 4% high and 24% (8 cases, and 2 with no value); Tauc gap 22% low and 29% (27 cases). Over amorphous materials of all sorts, they were 1% high and 2% for 50 bond lengths, and 1% high and 13% for 53 coordination numbers. Between like materials the Tauc gap did no better than predicting no change. There were too few cases to judge dielectric constant κ. No formation energy or thermal conductivity was compared.", "properties": {"density": {"bar": "met", "least_change_taken_as_resolved": "10%"}, "Young's modulus": {"bar": "missed, with an error in a change of 20%, against a bar of 13% and 44% for predicting no change", "least_change_taken_as_resolved": "22%"}, "refractive index": {"bar": "missed, with an error in a change of 11%, against a bar of 3.5% and 22% for predicting no change", "least_change_taken_as_resolved": "13%"}, "mean bond length": {"bar": "missed, with an error in a change of 2.7% among films, against a bar of 2% and 22% for predicting no change", "least_change_taken_as_resolved": "4%"}, "mean coordination number": {"bar": "missed, with an error in a change of 13% (15% among films), against a bar of 10% and 69% for predicting no change", "least_change_taken_as_resolved": "17%"}}, "failed": {"Tauc gap, between like materials": "an error in a change of 29%, against a bar of 9% and 24% for predicting no change"}}, "atoms_in_the_cell": {"Ge": 49, "Se": 38, "Sn": 13}, "density_g_per_cm3": 5.283, "youngs_modulus_gpa": 45.466, "mean_coordination": 3.28, "mean_bond_length_angstrom": 2.566, "formation_energy_ev_per_atom": -0.097, "static_dielectric_constant": 26.019, "refractive_index": 4.387, "tauc_gap_ev": 0.665, "bulk_modulus_gpa": 31.338, "shear_modulus_gpa": 18.068, "electronic_dielectric_constant": 15.533, "hse06_gap_between_levels_at_gamma_ev": 0.856, "failures": [], "structure_from_the_learned_potential": {"cubic_cell_side_angstrom": 13.639, "positions_angstrom": {"Ge": [[1.329, 3.906, 12.366], [9.928, 1.243, 9.733], [2.051, 11.025, 3.978], [0.856, 4.417, 2.511], [10.502, 3.788, 10.103], [11.829, 11.607, 5.147], [12.812, 3.468, 11.134], [11.972, 9.746, 3.457], [7.652, 6.247, 10.081], [5.98, 0.806, 3.254], [12.801, 0.657, 7.416], [1.62, 2.048, 2.491], [13.446, 1.484, 9.71], [4.614, 7.758, 6.02], [2.036, 5.1, 4.558], [0.646, 7.939, 7.472], [13.446, 9.648, 1.411], [0.48, 12.444, 5.282], [11.237, 7.873, 4.914], [1.862, 5.52, 0.543], [11.131, 0.79, 3.406], [2.154, 7.327, 5.611], [3.911, 2.183, 3.538], [4.263, 5.081, 1.182], [5.66, 5.591, 5.421], [1.793, 12.928, 7.328], [5.701, 9.182, 4.26], [7.996, 13.36, 10.287], [6.383, 5.205, 13.526], [3.993, 8.925, 9.812], [13.615, 0.829, 3.928], [7.725, 5.433, 1.971], [6.708, 9.636, 0.607], [7.879, 5.577, 4.479], [9.377, 7.241, 1.851], [4.472, 11.224, 3.484], [11.032, 7.223, 9.192], [4.234, 4.616, 3.66], [10.441, 3.103, 3.127], [1.212, 7.922, 0.188], [1.953, 3.568, 6.517], [2.265, 0.911, 9.979], [2.081, 9.658, 8.498], [8.907, 7.77, 4.285], [2.906, 11.043, 13.25], [11.883, 8.416, 7.198], [2.137, 1.988, 0.067], [12.106, 4.845, 2.676], [7.148, 10.252, 10.225]], "Se": [[3.356, 1.647, 5.876], [11.654, 6.667, 1.216], [0.938, 11.546, 9.443], [3.245, 10.872, 6.772], [1.234, 11.602, 1.676], [10.33, 1.0, 7.337], [2.943, 3.374, 10.546], [4.482, 2.647, 0.32], [0.816, 8.44, 11.493], [0.369, 5.903, 8.731], [2.201, 0.075, 12.323], [9.081, 8.275, 10.013], [7.331, 2.057, 4.884], [11.812, 13.495, 10.763], [12.025, 2.772, 13.314], [9.154, 4.817, 11.804], [3.497, 8.648, 0.271], [7.429, 11.994, 8.383], [5.527, 12.755, 4.928], [11.188, 10.664, 7.378], [5.907, 0.616, 11.124], [10.223, 5.168, 8.186], [13.37, 2.507, 5.818], [1.604, 8.663, 3.711], [4.628, 11.021, 10.855], [4.491, 12.263, 1.238], [5.671, 8.36, 8.154], [5.793, 4.429, 7.546], [7.839, 9.627, 5.291], [6.394, 7.238, 12.149], [8.581, 3.061, 1.62], [10.441, 13.455, 1.265], [6.089, 7.84, 2.329], [12.057, 5.658, 4.977], [7.693, 11.323, 2.301], [8.571, 11.662, 11.833], [9.062, 8.758, 0.041], [12.105, 10.62, 13.236]], "Sn": [[3.67, 6.981, 11.602], [7.003, 13.455, 0.793], [9.407, 13.037, 5.113], [3.111, 5.314, 8.581], [12.056, 10.682, 10.098], [4.739, 12.966, 8.837], [9.426, 2.2, 12.863], [10.173, 10.689, 1.593], [9.548, 3.808, 5.534], [5.688, 3.396, 11.41], [12.841, 13.405, 13.509], [5.86, 1.822, 7.093], [12.701, 6.415, 11.177]]}}, "structure_relaxed_by_dft": {"cubic_cell_side_angstrom": 13.656, "positions_angstrom": {"Ge": [[1.37, 3.997, 12.38], [10.149, 1.257, 9.857], [2.059, 10.895, 4.103], [0.828, 4.403, 2.708], [10.608, 3.851, 9.578], [11.768, 11.562, 4.995], [12.87, 3.461, 11.163], [11.928, 9.657, 3.382], [7.476, 6.844, 9.449], [5.878, 0.788, 3.341], [12.699, 0.653, 7.305], [1.556, 1.998, 2.518], [0.028, 1.72, 9.428], [4.716, 7.692, 6.041], [1.948, 4.996, 4.884], [0.641, 7.935, 7.569], [13.426, 9.594, 1.377], [0.422, 12.412, 5.203], [11.203, 7.841, 4.928], [1.819, 5.487, 0.683], [11.066, 0.58, 3.168], [2.21, 7.285, 5.75], [3.792, 2.102, 3.699], [4.203, 4.952, 1.326], [5.743, 5.487, 5.443], [1.685, 12.976, 7.336], [5.72, 9.155, 4.256], [8.149, 13.519, 10.41], [6.224, 5.24, 13.571], [4.022, 9.005, 9.893], [13.505, 0.665, 3.734], [7.738, 5.24, 1.918], [6.558, 9.336, 0.494], [7.972, 5.322, 4.475], [9.385, 7.11, 1.863], [4.478, 11.205, 3.533], [10.82, 7.278, 9.043], [4.132, 4.531, 3.851], [10.426, 2.932, 3.158], [1.217, 7.889, 0.256], [1.767, 3.535, 6.975], [2.497, 1.218, 9.95], [2.079, 9.671, 8.552], [8.88, 7.62, 4.318], [2.822, 11.104, 13.352], [11.929, 8.464, 7.162], [2.172, 2.058, 0.097], [12.066, 4.703, 2.657], [7.164, 10.413, 10.505]], "Se": [[3.308, 1.669, 6.1], [11.613, 6.444, 1.078], [0.976, 11.548, 9.548], [3.18, 10.891, 6.783], [1.186, 11.517, 1.75], [10.231, 0.826, 7.469], [3.153, 3.614, 10.699], [4.469, 2.591, 0.563], [0.845, 8.258, 11.555], [0.288, 5.833, 8.748], [2.312, 0.236, 12.227], [9.123, 8.608, 10.088], [7.31, 2.087, 4.827], [12.115, 13.52, 10.649], [12.233, 2.569, 13.379], [9.236, 4.578, 11.523], [3.442, 8.776, 0.418], [7.609, 12.025, 8.604], [5.55, 12.695, 5.025], [11.244, 10.731, 7.313], [6.151, 1.079, 10.976], [9.19, 5.903, 7.883], [13.134, 2.315, 5.527], [1.633, 8.523, 3.8], [4.63, 11.155, 10.94], [4.518, 12.23, 1.288], [5.765, 8.611, 8.122], [5.851, 4.432, 7.647], [7.888, 9.563, 5.288], [6.369, 7.422, 12.448], [8.644, 2.943, 1.526], [10.513, 13.359, 0.942], [6.107, 7.725, 2.397], [12.031, 5.602, 4.983], [7.917, 11.598, 2.571], [8.489, 11.857, 12.096], [9.012, 8.749, 0.117], [12.082, 10.38, 13.184]], "Sn": [[3.65, 7.019, 11.69], [6.965, 13.515, 0.878], [9.2, 12.845, 4.836], [3.12, 5.445, 8.661], [12.096, 10.769, 10.029], [4.877, 13.167, 8.97], [9.66, 2.164, 12.753], [10.168, 10.706, 1.534], [9.862, 3.74, 5.689], [6.526, 4.171, 10.94], [12.996, 13.318, 13.379], [5.967, 1.799, 7.097], [12.498, 6.362, 11.104]]}}, "run_times": ["melt and quench on a learned NEP in LAMMPS, and an anneal on PET-MAD-S 1.6, 6 runs (100 atoms): 1,205 to 1,293 s each on 4 vCPUs (AMD EPYC).", "r²SCAN+rVV10 relaxation in VASP, 6 runs (100 atoms): 621 to 1,909 s each on 16 vCPUs (AMD EPYC).", "r²SCAN response to a field in VASP, with no result: 6,407 s on 16 vCPUs (AMD EPYC).", "r²SCAN+rVV10 elastic constants in VASP, 6 runs (100 atoms): 615 to 1,274 s each on 16 vCPUs (AMD EPYC, Intel Xeon).", "HSE06 levels in VASP, 4 runs (100 atoms): 104 to 370 s each on 16 vCPUs (AMD EPYC, Intel Xeon).", "r²SCAN optical spectrum in VASP, 4 runs (100 atoms): 383 to 611 s each on 16 vCPUs (AMD EPYC).", "r²SCAN response to a field in VASP, 3 runs (100 atoms): 1,955 to 3,421 s each on 16 vCPUs (AMD EPYC).", "r²SCAN+rVV10 force constants in VASP, 3 runs (100 atoms): 428 to 676 s each on 16 vCPUs (AMD EPYC)."]}